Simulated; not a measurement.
{"series": "Wet etching of Si(GeH₃)(OH)₂–GeH₃, with no further water molecules", "what_changes": "the etchant", "about": "These values are gathered from the members' own records, and the series may have further members that aren't given here. A pair of members is compared in the methods that have both. The methods disagree on it if two put it in opposite orders, each by more than any stated margin, and it's otherwise too close to tell if one is within that margin. Signs are counted likewise. A percentage is null where the mean size is within the margin. Agreement between methods doesn't show that they're right.", "quantities": [{"quantity": "the free-energy barrier at 25 °C, in kJ/mol, as the largest rise from the separate reactants, their complex or an intermediate", "methods_and_checks": ["Each cluster is a free molecule, whose name gives the bond that breaks after a dash, or as atoms 1 and 2 of its SMILES, and one step's rate isn't a film's etch rate. The functionals' values are def2-TZVPD single points by PySCF 2.15.1, in SMD water unless another continuum is named, on B3LYP-D4's structures, which a learned potential proposed, and with B3LYP-D4's vibrations. Any CCSD(T) is Psi4 1.11's DLPNO, with MP2's correction to the basis limit and ωB97M-V's solvation. The separate reactants are the cluster alone, and the etchant with its waters, each at 1 mol/L but for water, which is pure. Every method's barrier is along the path whose top is the lowest found by ωB97M-V, though it may start from a minimum beside that path, and every method's highest free energy is on that same path, which needn't be the lowest by the other methods. These calculations missed their check against measurements. ωB97M-V's barriers are 13 kJ/mol (17%) off on average for molecules in water, and order 49 of 53 clearly different pairs rightly, but its differences are about as far off as the measured ones are large. Against films' etch rates it's 27 kJ/mol (30%) off for Si, Ge and their compounds, and 44 (54%) too low for metals' oxides. It orders only 24 of 35 clear pairs of films rightly, and wrongly makes nitride faster than silica in dilute HF, and Ge slower than Si in H₂O₂.", {"for": ["OH⁻", "F⁻", "HF₂⁻", "HO₂⁻, as an oxidant"], "about": "The continuum alone hydrates a small ion too weakly, so with few waters the separate reactants lie too high, by tens of kJ/mol where there are none, and the levels above them are too low. The barrier can still be much higher, with so little water to carry a proton or hydrate the group that leaves."}, {"for": ["OH⁻"], "about": "Water's own path also runs in such a bath, so a barrier above water's doesn't mean that this etchant slows the step."}, {"for": ["H₂O₂, as an oxidant", "HO₂⁻, as an oxidant"], "about": "In our oxidations by peroxides, ωB97M-V is on average 14 kJ/mol (about 12% of the barrier) above CCSD(T) at 100 highest saddles whose O–O is over 1.7 Å, by up to 49, but on average level with it at 292 shorter ones. So a barrier with a long O–O is probably too high, and its choice between two mechanisms with unlike O–O lengths is unreliable."}, {"for": ["H₂O₂, as an oxidant", "HO₂⁻, as an oxidant"], "about": "The products' complex is the lowest oxidised form that was found, which may lie further steps beyond the last saddle."}], "members": [{"member": "water", "note": "Direct.", "ωB97M-V": 123.0, "PBE0-D3(BJ)": 128.1, "r²SCAN-D4": 123.1, "LC-ωPBE-D3(BJ)": 143.0, "CCSD(T)": 134.0, "ωB97M-V in C-PCM": 127.3}, {"member": "OH⁻", "note": "Associative.", "ωB97M-V": 54.6, "PBE0-D3(BJ)": 60.5, "r²SCAN-D4": 58.9, "LC-ωPBE-D3(BJ)": 57.9, "CCSD(T)": 61.8, "ωB97M-V in C-PCM": 49.2}, {"member": "HF", "note": "Direct.", "ωB97M-V": 156.5, "PBE0-D3(BJ)": 153.3, "r²SCAN-D4": 136.4, "LC-ωPBE-D3(BJ)": 159.5, "CCSD(T)": 172.9, "ωB97M-V in C-PCM": 164.1}, {"member": "F⁻", "note": "Associative.", "ωB97M-V": 17.5, "PBE0-D3(BJ)": 27.9, "r²SCAN-D4": 23.9, "LC-ωPBE-D3(BJ)": 24.6, "CCSD(T)": 21.9, "ωB97M-V in C-PCM": 18.0}, {"member": "HF₂⁻", "note": "Associative.", "ωB97M-V": 35.3, "PBE0-D3(BJ)": 45.1, "r²SCAN-D4": 43.1, "LC-ωPBE-D3(BJ)": 43.6, "CCSD(T)": 39.6, "ωB97M-V in C-PCM": 36.8}, {"member": "H₂O₂, as an oxidant", "note": "Oxidation in one step.", "ωB97M-V": 132.9, "PBE0-D3(BJ)": 111.7, "r²SCAN-D4": 69.2, "LC-ωPBE-D3(BJ)": 159.8, "ωB97M-V in C-PCM": 134.3}, {"member": "HO₂⁻, as an oxidant", "note": "Oxidation in several steps.", "ωB97M-V": 30.7, "PBE0-D3(BJ)": 39.2, "r²SCAN-D4": 36.7, "LC-ωPBE-D3(BJ)": 36.2, "CCSD(T)": 36.4, "ωB97M-V in C-PCM": 30.0}], "agreement": {"margin": 4.0, "all methods": {"on_each_member's_sign": {"agree": 7, "disagree": 0}, "on_each_pair's_order": {"agree": 18, "disagree": 1, "too_close_to_tell": 2}}, "PBE0-D3(BJ) against ωB97M-V": {"on_each_member's_sign": {"agree": 7, "disagree": 0}, "on_each_pair's_order": {"agree": 20, "disagree": 1}, "mean_difference": 2.19, "mean_absolute_difference_as_percent_of_the_mean_size": 11.6, "mean_absolute_difference_in_changes_between_members_as_percent_of_their_mean_size": 17.5}, "r²SCAN-D4 against ωB97M-V": {"on_each_member's_sign": {"agree": 7, "disagree": 0}, "on_each_pair's_order": {"agree": 20, "disagree": 1}, "mean_difference": -8.46, "mean_absolute_difference_as_percent_of_the_mean_size": 19.7, "mean_absolute_difference_in_changes_between_members_as_percent_of_their_mean_size": 38.6}, "LC-ωPBE-D3(BJ) against ωB97M-V": {"on_each_member's_sign": {"agree": 7, "disagree": 0}, "on_each_pair's_order": {"agree": 20, "disagree": 0, "too_close_to_tell": 1}, "mean_difference": 10.6, "mean_absolute_difference_as_percent_of_the_mean_size": 13.5, "mean_absolute_difference_in_changes_between_members_as_percent_of_their_mean_size": 15.2}, "ωB97M-V in C-PCM against ωB97M-V": {"on_each_member's_sign": {"agree": 7, "disagree": 0}, "on_each_pair's_order": {"agree": 21, "disagree": 0}, "mean_difference": 1.31, "mean_absolute_difference_as_percent_of_the_mean_size": 3.9, "mean_absolute_difference_in_changes_between_members_as_percent_of_their_mean_size": 7.1}, "CCSD(T) against ωB97M-V": {"on_each_member's_sign": {"agree": 6, "disagree": 0}, "on_each_pair's_order": {"agree": 14, "disagree": 0, "too_close_to_tell": 1}, "mean_difference": 8.17, "mean_absolute_difference_as_percent_of_the_mean_size": 11.7, "mean_absolute_difference_in_changes_between_members_as_percent_of_their_mean_size": 8.3}}}, {"quantity": "the path's highest free energy above the separate reactants at 25 °C, in kJ/mol", "methods_and_checks": ["Each cluster is a free molecule, whose name gives the bond that breaks after a dash, or as atoms 1 and 2 of its SMILES, and one step's rate isn't a film's etch rate. The functionals' values are def2-TZVPD single points by PySCF 2.15.1, in SMD water unless another continuum is named, on B3LYP-D4's structures, which a learned potential proposed, and with B3LYP-D4's vibrations. Any CCSD(T) is Psi4 1.11's DLPNO, with MP2's correction to the basis limit and ωB97M-V's solvation. The separate reactants are the cluster alone, and the etchant with its waters, each at 1 mol/L but for water, which is pure. Every method's barrier is along the path whose top is the lowest found by ωB97M-V, though it may start from a minimum beside that path, and every method's highest free energy is on that same path, which needn't be the lowest by the other methods. These calculations missed their check against measurements. ωB97M-V's barriers are 13 kJ/mol (17%) off on average for molecules in water, and order 49 of 53 clearly different pairs rightly, but its differences are about as far off as the measured ones are large. Against films' etch rates it's 27 kJ/mol (30%) off for Si, Ge and their compounds, and 44 (54%) too low for metals' oxides. It orders only 24 of 35 clear pairs of films rightly, and wrongly makes nitride faster than silica in dilute HF, and Ge slower than Si in H₂O₂.", {"for": ["OH⁻", "F⁻", "HF₂⁻", "HO₂⁻, as an oxidant"], "about": "The continuum alone hydrates a small ion too weakly, so with few waters the separate reactants lie too high, by tens of kJ/mol where there are none, and the levels above them are too low. The barrier can still be much higher, with so little water to carry a proton or hydrate the group that leaves."}, {"for": ["OH⁻"], "about": "Water's own path also runs in such a bath, so a barrier above water's doesn't mean that this etchant slows the step."}, {"for": ["H₂O₂, as an oxidant", "HO₂⁻, as an oxidant"], "about": "In our oxidations by peroxides, ωB97M-V is on average 14 kJ/mol (about 12% of the barrier) above CCSD(T) at 100 highest saddles whose O–O is over 1.7 Å, by up to 49, but on average level with it at 292 shorter ones. So a barrier with a long O–O is probably too high, and its choice between two mechanisms with unlike O–O lengths is unreliable."}, {"for": ["H₂O₂, as an oxidant", "HO₂⁻, as an oxidant"], "about": "The products' complex is the lowest oxidised form that was found, which may lie further steps beyond the last saddle."}], "members": [{"member": "water", "ωB97M-V": 123.0, "PBE0-D3(BJ)": 128.1, "r²SCAN-D4": 123.1, "LC-ωPBE-D3(BJ)": 143.0, "CCSD(T)": 134.0, "ωB97M-V in C-PCM": 127.3}, {"member": "OH⁻", "ωB97M-V": -0.6, "PBE0-D3(BJ)": 0.4, "r²SCAN-D4": -7.4, "LC-ωPBE-D3(BJ)": 6.7, "CCSD(T)": 2.4, "ωB97M-V in C-PCM": -31.2}, {"member": "HF", "ωB97M-V": 156.5, "PBE0-D3(BJ)": 153.3, "r²SCAN-D4": 136.4, "LC-ωPBE-D3(BJ)": 159.5, "CCSD(T)": 172.9, "ωB97M-V in C-PCM": 164.1}, {"member": "F⁻", "ωB97M-V": -20.7, "PBE0-D3(BJ)": -16.2, "r²SCAN-D4": -27.7, "LC-ωPBE-D3(BJ)": -11.1, "CCSD(T)": -18.7, "ωB97M-V in C-PCM": -24.4}, {"member": "HF₂⁻", "ωB97M-V": 32.0, "PBE0-D3(BJ)": 41.2, "r²SCAN-D4": 31.7, "LC-ωPBE-D3(BJ)": 43.6, "CCSD(T)": 36.2, "ωB97M-V in C-PCM": 32.4}, {"member": "H₂O₂, as an oxidant", "ωB97M-V": 132.9, "PBE0-D3(BJ)": 111.7, "r²SCAN-D4": 69.2, "LC-ωPBE-D3(BJ)": 159.8, "ωB97M-V in C-PCM": 134.3}, {"member": "HO₂⁻, as an oxidant", "ωB97M-V": 3.6, "PBE0-D3(BJ)": 4.8, "r²SCAN-D4": -5.0, "LC-ωPBE-D3(BJ)": 11.4, "CCSD(T)": 5.7, "ωB97M-V in C-PCM": -24.4}], "agreement": {"margin": 4.0, "all methods": {"on_each_member's_sign": {"agree": 5, "disagree": 2}, "on_each_pair's_order": {"agree": 16, "disagree": 2, "too_close_to_tell": 3}}, "PBE0-D3(BJ) against ωB97M-V": {"on_each_member's_sign": {"agree": 5, "disagree": 0, "too_close_to_tell": 2}, "on_each_pair's_order": {"agree": 20, "disagree": 1}, "mean_difference": -0.486, "mean_absolute_difference_as_percent_of_the_mean_size": 9.7, "mean_absolute_difference_in_changes_between_members_as_percent_of_their_mean_size": 12.1}, "r²SCAN-D4 against ωB97M-V": {"on_each_member's_sign": {"agree": 5, "disagree": 0, "too_close_to_tell": 2}, "on_each_pair's_order": {"agree": 19, "disagree": 1, "too_close_to_tell": 1}, "mean_difference": -15.2, "mean_absolute_difference_as_percent_of_the_mean_size": 22.7, "mean_absolute_difference_in_changes_between_members_as_percent_of_their_mean_size": 25.4}, "LC-ωPBE-D3(BJ) against ωB97M-V": {"on_each_member's_sign": {"agree": 5, "disagree": 0, "too_close_to_tell": 2}, "on_each_pair's_order": {"agree": 20, "disagree": 0, "too_close_to_tell": 1}, "mean_difference": 12.3, "mean_absolute_difference_as_percent_of_the_mean_size": 18.4, "mean_absolute_difference_in_changes_between_members_as_percent_of_their_mean_size": 11.0}, "ωB97M-V in C-PCM against ωB97M-V": {"on_each_member's_sign": {"agree": 5, "disagree": 0, "too_close_to_tell": 2}, "on_each_pair's_order": {"agree": 19, "disagree": 1, "too_close_to_tell": 1}, "mean_difference": -6.94, "mean_absolute_difference_as_percent_of_the_mean_size": 16.2, "mean_absolute_difference_in_changes_between_members_as_percent_of_their_mean_size": 20.1}, "CCSD(T) against ωB97M-V": {"on_each_member's_sign": {"agree": 4, "disagree": 0, "too_close_to_tell": 2}, "on_each_pair's_order": {"agree": 14, "disagree": 0, "too_close_to_tell": 1}, "mean_difference": 6.45, "mean_absolute_difference_as_percent_of_the_mean_size": 11.5, "mean_absolute_difference_in_changes_between_members_as_percent_of_their_mean_size": 7.8}}}, {"quantity": "the free energy of the whole reaction with the neutral reagent, between separate molecules with no explicit water at 25 °C, in kJ/mol", "methods_and_checks": ["Each cluster is a free molecule, whose name gives the bond that breaks after a dash, or as atoms 1 and 2 of its SMILES, and one step's rate isn't a film's etch rate. The functionals' values are def2-TZVPD single points by PySCF 2.15.1, in SMD water unless another continuum is named, on B3LYP-D4's structures, which a learned potential proposed, and with B3LYP-D4's vibrations. Any CCSD(T) is Psi4 1.11's DLPNO, with MP2's correction to the basis limit and ωB97M-V's solvation. The separate reactants are the cluster alone, and the etchant with its waters, each at 1 mol/L but for water, which is pure.", "Against eight measured equilibria, ωB97M-V's net reactions are 28 kJ/mol (109%) too favourable for the four in which HF replaces a borate's OH, and 6 (47%) off on average for the rest.", {"for": ["HF"], "about": "Against the NBS tables (Wagman et al., J. Phys. Chem. Ref. Data 11, Suppl. 2, 1982), ωB97M-V in SMD hydrates a lone HF 14 kJ/mol (43%) too weakly, and a water 4 kJ/mol (16%) too strongly, which by itself makes the side with HF too high."}], "members": [{"member": "water", "ωB97M-V": -110.1, "PBE0-D3(BJ)": -94.5, "r²SCAN-D4": -108.8, "LC-ωPBE-D3(BJ)": -100.9, "CCSD(T)": -106.2, "ωB97M-V in C-PCM": -114.1}, {"member": "HF", "ωB97M-V": -146.1, "PBE0-D3(BJ)": -128.3, "r²SCAN-D4": -145.7, "LC-ωPBE-D3(BJ)": -135.7, "CCSD(T)": -141.7, "ωB97M-V in C-PCM": -146.4}, {"member": "H₂O₂, as an oxidant", "ωB97M-V": -470.1, "PBE0-D3(BJ)": -449.2, "r²SCAN-D4": -461.9, "LC-ωPBE-D3(BJ)": -463.4, "CCSD(T)": -476.9, "ωB97M-V in C-PCM": -467.3}], "agreement": {"margin": 4.0, "all methods": {"on_each_member's_sign": {"agree": 3, "disagree": 0}, "on_each_pair's_order": {"agree": 3, "disagree": 0}}, "PBE0-D3(BJ) against ωB97M-V": {"on_each_member's_sign": {"agree": 3, "disagree": 0}, "on_each_pair's_order": {"agree": 3, "disagree": 0}, "mean_difference": 18.1, "mean_absolute_difference_as_percent_of_the_mean_size": 7.5, "mean_absolute_difference_in_changes_between_members_as_percent_of_their_mean_size": 1.5}, "r²SCAN-D4 against ωB97M-V": {"on_each_member's_sign": {"agree": 3, "disagree": 0}, "on_each_pair's_order": {"agree": 3, "disagree": 0}, "mean_difference": 3.3, "mean_absolute_difference_as_percent_of_the_mean_size": 1.4, "mean_absolute_difference_in_changes_between_members_as_percent_of_their_mean_size": 2.2}, "LC-ωPBE-D3(BJ) against ωB97M-V": {"on_each_member's_sign": {"agree": 3, "disagree": 0}, "on_each_pair's_order": {"agree": 3, "disagree": 0}, "mean_difference": 8.77, "mean_absolute_difference_as_percent_of_the_mean_size": 3.6, "mean_absolute_difference_in_changes_between_members_as_percent_of_their_mean_size": 1.0}, "CCSD(T) against ωB97M-V": {"on_each_member's_sign": {"agree": 3, "disagree": 0}, "on_each_pair's_order": {"agree": 3, "disagree": 0}, "mean_difference": 0.5, "mean_absolute_difference_as_percent_of_the_mean_size": 2.1, "mean_absolute_difference_in_changes_between_members_as_percent_of_their_mean_size": 3.1}, "ωB97M-V in C-PCM against ωB97M-V": {"on_each_member's_sign": {"agree": 3, "disagree": 0}, "on_each_pair's_order": {"agree": 3, "disagree": 0}, "mean_difference": -0.5, "mean_absolute_difference_as_percent_of_the_mean_size": 1.0, "mean_absolute_difference_in_changes_between_members_as_percent_of_their_mean_size": 1.9}}}]}